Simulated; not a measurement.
{"formula": "Ta2Al", "space_group": "P4_2/mnm", "property": "relaxed structure and ground state", "method": {"name": "PBE", "program": "dft", "in_general": "The crystal is relaxed with density functional theory in a plane-wave PAW code, using PBE, a GGA functional, with spin. DFT starts from a learned potential's guess (PET-MAD or PET-OMat) where that lies near the starting structure, and from the starting structure too where the guess goes far. A few collinear magnetic orders are tried wherever a moment survives, and the relaxation keeps the starting symmetry unless such an order lowers it. All this is at 0 K, for perfectly ordered crystals, without zero-point energy, spin–orbit coupling, a Hubbard U or long-range dispersion forces."}, "values": {"volume_Å3_per_atom": 17.19, "density_g_per_cm3": 12.52, "formation_energy_eV_per_atom": -0.249, "band_gap_eV": 0.0, "magnetic_order": "none"}, "structure": {"cell": {"a": 9.944, "c": 5.216}, "sites": [["Ta", "4f", 0.3978, 0.3978, 0], ["Ta", "8i", 0.1292, 0.4644, 0], ["Ta", "8j", 0.1815, 0.1815, 0.2518], ["Al", "2a", 0, 0, 0], ["Al", "8i", 0.0664, 0.7373, 0]], "relaxed_in": "PBE", "starting_structure": "a calculated one from the Materials Project", "before_relaxation": {"space_group": "P4_2/mnm", "cell": {"a": 9.905, "c": 5.195}, "sites": [["Ta", "4f", 0.398, 0.398, 0], ["Ta", "8i", 0.1292, 0.4642, 0], ["Ta", "8j", 0.1814, 0.1814, 0.2518], ["Al", "2a", 0, 0, 0], ["Al", "8i", 0.0664, 0.7376, 0]]}}, "notes_on_the_results": {"notes": ["Relaxed Ta₂Al: space group P4_2/mnm, 30 atoms in the primitive cell, 17.19 Å³ per atom, 12.52 g/cm³", "Neighbours: Ta1 has 9 Ta at 2.75 to 3.31 Å and 6 Al (2 at 2.98 and 4 at 3.08 Å). Ta2 has 10 Ta (2 at 2.67 to 2.75 and 8 at 3.14 to 3.22 Å) and 4 Al (1 at 2.78, 1 at 2.79 and 2 at 2.84 Å). Ta3 has 9 Ta (2 at 2.59 to 2.63 and 7 at 3.14 to 3.31 Å) and 5 Al (1 at 2.87, 2 at 2.88 and 2 at 2.91 Å). Al1 has 4 Al at 2.69 Å and 8 Ta (4 at 2.87 and 4 at 2.98 Å) [icosahedron]. Al2 has 2 Al at 2.69 and 2.76 Å and 10 Ta at 2.78 to 3.08 Å [icosahedron].", "Formation energy: −0.249 eV per atom, from bcc Ta (space group Im-3m) and fcc Al (space group Fm-3m).", "Magnetism: no moments. No lower state came from starting with parallel spins.", "Band gap (PBE): none, so it is a metal. The density of states at the Fermi level, averaged over about 0.1 eV, is 0.57 per eV per atom."]}, "run_times": {"this_calculation": ["The learned potential PET-MAD, first guess at the structure, which DFT may not use (30 atoms): 12 s on 4 vCPUs (Intel Xeon).", "PBE single point, 4 runs (30 atoms): from 28 s (72 k-points, light settings) to 50 s (72 k-points, spin-polarised, light settings) on 4 vCPUs (Intel Xeon), summing to 2.8 min.", "PBE single point (30 atoms, 180 k-points): 16 s on 16 vCPUs (Intel Xeon).", "PBE relaxation (30 atoms, 72 k-points, 5 steps): 27 s on 16 vCPUs (AMD EPYC).", "PBE single point with band energies (30 atoms, 80 k-points, bands at 72 k-points): 29 s on 16 vCPUs (AMD EPYC).", "Together these used 31 vCPU-minutes."]}}